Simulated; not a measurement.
{"formula": "MgZnMnO4", "space_group": "Imma", "property": "relaxed structure and formation energy", "method": {"name": "r²SCAN+U (U = 1.7 eV on Mn)", "program": "dft", "known_error": "On oxides and halides with a U in our tests, it missed measured formation enthalpies by 0.03 eV per atom and volumes by 1% on average. Its competing phases and elements may have used any of our builds. Put on one zero, their energies agreed within 0.13 meV per atom in nine of ten, but about one magnetic run in fifty ended in another state."}, "notes": ["A learned potential took the relaxation's first steps, and DFT finished it. No distortion of lower symmetry was looked for, except any that an order of spins or orbitals brings, so the crystal may be unstable against one.", "The hull is built from a list of measured and predicted phases of these elements, in the same method. Most of those were relaxed by a learned potential and then loosely by DFT, which in a few left the potential's cell as it was.", "The energies of the metals with a U, and of O₂, F₂ and Cl₂, each have a shift that is fitted to measured formation enthalpies.", "A label such as O1 counts that element's sites, in the structure's order.", "The formation energy is relative to hcp Mg, hcp Zn, Mn's fitted energy and O₂'s fitted energy.", "Our list of phases has no other structure of this formula, so none was compared.", "Its gap is called direct or indirect in the zone of the magnetic cell, which is twice as large as the crystal's primitive cell and folds its bands.", "In our tests on oxides, the gap in r²SCAN with a U missed measured ones by 0.5 eV on average, and was about as often too wide as too narrow.", "r²SCAN+U can choose the wrong magnetic order, or give one to a crystal that really has none."], "values": {"formation_energy_eV_per_atom": -2.214, "energy_above_hull_meV_per_atom": 0, "band_gap_eV": 1.69, "gap_is_direct": false, "least_direct_gap_eV": 1.96, "density_g_per_cm3": 4.85, "volume_Å3_per_atom": 10.2, "magnetic_order": "antiferromagnetic", "kind_of_order_is_decided_in_this_method": true, "net_moment_μB_per_formula_unit": 0.0, "dimensions_of_bonding": 3, "is_polar": false, "nearest_neighbours_Å": {"Mn–O": 1.88, "Zn–O": 1.91, "Mg–O": 2.01}, "neighbours": {"Mg": "6 O (4 at 2.01 and 2 at 2.09 Å) [MgO₆ octahedron, angles 80 to 100°]", "Zn": "4 O (2 at 1.91 and 2 at 2.03 Å) [ZnO₄ tetrahedron]", "Mn": "6 O (2 at 1.88 and 4 at 1.95 Å) [MnO₆ octahedron, angles 83 to 97°]", "O1": "2 Mn at 1.95 Å, 1 Zn at 2.03 Å and 1 Mg at 2.09 Å", "O2": "1 Mn at 1.88 Å, 1 Zn at 1.91 Å and 2 Mg at 2.01 Å"}, "shortest_distances_of_other_pairs_Å": {"Mg–Mg": 2.92, "Mn–Mn": 2.92, "Mg–Mn": 2.94, "Zn–Mn": 3.34, "Mg–Zn": 3.39, "Zn–Zn": 3.44}, "lowest_mixture_of_other_formulas": [{"formula": "Mg2MnO4", "space_group": "P4_122", "share_of_atoms": 0.5, "formation_energy_eV_per_atom": -2.598, "structure_is_by_analogy": true}, {"formula": "Zn2MnO4", "space_group": "P4_322", "share_of_atoms": 0.5, "formation_energy_eV_per_atom": -1.81, "structure_is_by_analogy": true}], "energy_above_that_mixture_meV_per_atom": -10}, "structure": {"cell": {"a": 5.843, "b": 5.84, "c": 8.369}, "sites": [["Mg", "4a", 0, 0, 0], ["Zn", "4e", 0, 0.25, 0.6084], ["Mn", "4c", 0.25, 0.25, 0.25], ["O", "8h", 0, 0.0298, 0.2486], ["O", "8i", 0.2342, 0.25, 0.0254]], "relaxed_in": "r²SCAN+U (U = 1.7 eV on Mn)", "before_relaxation": {"source": "a guess, made by putting other elements into another crystal's structure, and relaxing or resizing it with learned potentials", "space_group": "Imma", "cell": {"a": 5.827, "b": 5.851, "c": 8.342}, "sites": [["Mg", "4a", 0, 0, 0], ["Zn", "4e", 0, 0.25, 0.6101], ["Mn", "4c", 0.25, 0.25, 0.25], ["O", "8h", 0, 0.0305, 0.2489], ["O", "8i", 0.2341, 0.25, 0.0255]]}}, "notes_on_the_results": {"notes": ["Through its 6 O, Mg shares edges with 2 Mg and 4 Mn, and corners with 6 Zn. Through its 4 O, Zn shares corners with 6 Mg and 6 Mn. Through its 6 O, Mn shares edges with 4 Mg and 2 Mn, and corners with 6 Zn.", "The relaxed crystal is itself among the listed phases, one built by analogy with a form of MgZnPdO₄.", "Occupations of the d shells' natural orbitals, out of 1 for each spin, with U = 1.7 eV on Mn: Mn, majority 1.00, 0.99 × 2, 0.51, 0.48 and minority 0.33, 0.31, 0.14, 0.13, 0.09."]}, "run_times": {"relaxation_and_ground_state": ["The learned potential PET-OMat, first guess at the structure, which DFT may not use (14 atoms): 13 s on 4 vCPUs (AMD EPYC).", "r²SCAN+U single point, 12 runs: from 7 s (14 atoms, 48 k-points, light settings) to 25 s (28 atoms, 32 k-points, spin-polarised, light settings) on 4 vCPUs (AMD EPYC), summing to 2.8 min.", "r²SCAN+U single point, 2 runs (spin-polarised): 10 s (14 atoms, 300 k-points) and 19 s (28 atoms, 150 k-points) on 16 vCPUs (AMD EPYC).", "r²SCAN+U relaxation (14 atoms, 72 k-points, spin-polarised, 6 steps): 9 s on 16 vCPUs (AMD EPYC).", "r²SCAN+U single point with band energies, 3 runs (28 atoms, 150 k-points, spin-polarised): from 19 s (bands at 27 k-points) to 32 s (bands at 73 k-points) on 16 vCPUs (AMD EPYC), summing to 72 s.", "Together these used 41 vCPU-minutes."]}}